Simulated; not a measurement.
{"formula": "Fe4RhPd", "space_group": "F-43m", "property": "magnetic ground state among collinear orders", "method": {"name": "r²SCAN", "program": "dft", "known_error": "On metals of V to Ni other than oxides and halides in our tests, it told rightly whether a magnet has a net moment or is an antiferromagnet in 82 of 96, made strong magnets' net moments 14% too large on average, and gave moments to 13 of 22 that have no magnetic order. Its competing phases and elements may have used any of our builds. Put on one zero, their energies agreed within 0.13 meV per atom in nine of ten, but about one magnetic run in fifty ended in another state."}, "notes": ["The moments are spins alone, and a site's is that within a sphere whose radius is about 0.4 of its atom's shortest bond.", "Moments that are too large can reverse the polarisation's sign, as they do in iron.", "r²SCAN puts the magnetic metals Cr, Fe and Co too low in energy beside many of their compounds, so one that has been made can seem unstable, most of all where that element is among its competing phases.", "In our tests r²SCAN made most magnetic metals' net moments too large, a few by over half. A weak moment can be several times too large, and even a large one may not be real."], "caution": "Some of these results are doubtful; see the notes after them.", "values": {"magnetic_order": "ferromagnetic", "kind_of_order_is_decided_in_this_method": true, "net_moment_μB_per_formula_unit": 12.27, "magnetisation_T": 1.85, "site_moments_μB": {"Fe": 2.9, "Rh": 0.81, "Pd": 0.33}, "spin_polarisation_at_fermi_level_percent": -50, "list_of_orders": [{"order": "parallel spins", "energy_meV_per_magnetic_atom": 0}, {"order": "spins opposed in none of the Fe–Fe pairs at 2.38 Å and half at 2.40 Å", "energy_meV_per_magnetic_atom": 196}, {"order": "spins opposed in half of the Fe–Fe pairs at 2.38 Å and none at 2.40 Å", "energy_meV_per_magnetic_atom": 202}, {"order": "spins opposed in 2/3 of the Fe–Fe pairs at 2.38 Å and none at 2.40 Å", "energy_meV_per_magnetic_atom": 228}]}, "structure": {"cell": {"a": 6.759}, "sites": [["Fe", "16e", 0.6256, 0.6256, 0.6256], ["Rh", "4a", 0, 0, 0], ["Pd", "4c", 0.25, 0.25, 0.25]], "relaxed_in": "r²SCAN", "starting_structure": "a calculated one from the Alexandria database"}, "ground_state": {"method": "r²SCAN", "program": "dft", "energy_above_hull_meV_per_atom": 146}, "notes_on_the_results": {"notes": ["By their coarse meshes of k-points, the list's energies can be several meV off.", "The polarisation is averaged over about 0.1 eV, and is negative since it favours the minority spin.", "This is the lowest state found from nine collinear starts. The list's distances and energies, per Fe, are from rougher runs with fewer k-points, on the structure relaxed from parallel spins. With the two compared states relaxed and with the full k-points, the best other state lies 185 meV per Fe higher. The list leaves out further states, from +231 up.", "The ground state leaves out spin–orbit coupling, which is strong on Rh, and can change or remove the moments, and with them the order and any gap."]}}